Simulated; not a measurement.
{"formula": "BaPb5Te6", "space_group": "C2/m", "property": "Bader charges", "method": {"name": "r²SCAN+rVV10, with Bader's analysis of the density", "program": "our DFT code", "known_error": "In our tests on over 100 crystals, our DFT code's and VASP's mean charges of an element differed by 0.01 e in the median, and by about 0.3 e at most, in perchlorates, where our DFT code's match a calculation with all the electrons."}, "notes": ["A Bader charge is not an oxidation state: in a salt it's usually smaller, and in an alloy it also counts how the atoms share the space.", "Our own script averages the atoms' charges, and gives any maximum of the density on a bond between two like atoms of a non-metal or metalloid to those atoms.", "The values leave out spin–orbit coupling.", "The remaining notes are on the crystal's structure and ground state.", "Without spin–orbit coupling, the gap in r²SCAN+rVV10 of a compound of Pb, Bi or Po can be far wider than the real one, as it is in PbTe and Bi₂Te₃.", "With spin–orbit coupling a gap in r²SCAN+rVV10 is usually too narrow, so it needn't be nearer the real one than the gap without."], "values": {"mean_charges_e": {"Ba": 1.37, "Pb": 0.78, "Te": -0.88}, "mean_basin_volumes_Å3": {"Ba": 28.4, "Pb": 28.2, "Te": 43.2}}, "structure": {"cell": {"a": 8.082, "b": 13.959, "c": 8.054, "beta": 109.48}, "sites": [["Ba", "2a", 0, 0, 0], ["Pb", "2d", 0, 0.5, 0.5], ["Pb", "4g", 0, 0.334, 0], ["Pb", "4h", 0, 0.165, 0.5], ["Te", "4i", 0.262, 0, 0.7469], ["Te", "8j", 0.241, 0.3272, 0.7423]], "relaxed_in": "r²SCAN+rVV10", "starting_structure": "a calculated one from the Alexandria database"}, "ground_state": {"method": "r²SCAN+rVV10", "program": "our DFT code", "energy_above_hull_meV_per_atom": 18, "magnetic_order": "none"}, "run_times": {"this_property": ["Our DFT code, r²SCAN+rVV10 single point with Bader charges (12 atoms, 96 k-points): 20 s on 16 vCPUs (Intel Xeon)."]}}